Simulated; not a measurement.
{"material": "amorphous Ga₀.₆Zr₀.₄O₁.₂₄N₀.₃₁ on Si", "family": "amorphous insulators on silicon, germanium and other cubic channels", "design": {"channel": "Si", "host": "Ga", "guest": "Zr", "share": 0.4, "nitrogen": 0.2}, "what": "one periodic stack of amorphous Ga₀.₆Zr₀.₄O₁.₂₄N₀.₃₁ and Si(001), with two interfaces", "formula": "Ga30Zr20N18O74Si88", "method": "A stack is periodic, with two abrupt interfaces on Si(001), and has no native oxide, interlayer, hydrogen or fixed charge. The insulator has just enough extra anions to take the electrons of the faces' cut bonds. The insulator was melted and quenched between the faces by the learned potential PET-MAD, with every mass set to 25 u, under restraints that keep the channel whole, its back bonds free of anions, the anions apart and the film unpolarised. Then r²SCAN relaxed it for up to about eight steps at one k-point, with the channel's inner planes held, and lined up the two sides by the potentials at their atoms. The insulator's edges are medians over 6 cells of the glass alone, which PET-MAD quenched and r²SCAN relaxed. They are from PBE0 with 1/ε∞ of exact exchange, in one snapshot of PET-MAD's zero-point and 300 K vibrations. The channel's edges are HSE06's at r²SCAN's lattice, with the valence edge raised as spin–orbit coupling raises r²SCAN's. The code is our DFT code, but for the channel's lattice and spin–orbit shift and the glass's ε∞, which are VASP's.", "check_against_measurements": {"summary": "This method failed its check, against internal photoemission from one group on 12 channels and photoemission from seven groups on silicon. Between channels, a change in the insulator's conduction edge over the channel's valence edge was 0.68 eV off (root mean square), where 0.5 was allowed and predicting no change gives 0.70. A change of insulator was 0.69 eV off for electrons, against 0.64, and 0.87 for holes, against 0.92. Without silica, both were about twice as far off as predicting no change. Against internal photoemission, the conduction edges of insulators other than silica lay 0.5 eV too low on silicon, on average, and 0.5 eV too high on germanium. Barriers for holes were 0.7 eV too high on average, and Al₂O₃'s and HfO₂'s on silicon 0.9 to 2.3 eV too high. Nine of the alloy channels weren't compared, SiGe among them. The channel's gap, which the barrier for electrons subtracts, is unchecked, as are the density, the permittivity and the bonds.", "properties": {}}, "caveats": ["The potential feels no long-range field, and it sets where the ions near the interface end up, and so the interface's dipole. Melting eight pairs again in r²SCAN moved their mean barriers by up to 0.7 eV, and the standard errors leave that out.", "A stack has a gap if r²SCAN gives it over 0.3 eV at its one k-point. The others are averaged in, and the mean is unsound if they are the majority.", "By our own rule, a cell is partly crystallised if its cations' strongest Bragg peak is over half a perfect crystal's. Glassy ones have 0.15 to 0.4 of it, and some lie between.", "The hybrid's gaps of these glasses can miss those of real films by about 2 eV either way. Silica's is 9.9 eV against a measured 8.9 (Afanas'ev and Stesmans, 2000)."], "this_stack": {"electron_barrier_ev": 0.273, "hole_barrier_ev": 2.998, "r2scan_gap_at_one_k_point_ev": 0.795}, "mean_of_all_stacks": {"electron_barrier_ev": 0.492, "hole_barrier_ev": 2.775, "percent_with_a_gap": 60.0}, "partly_crystallised": false, "strongest_bragg_peak_of_the_cations": 0.221, "mean_atom_of_the_channel_faces": {"bonds_to_insulator_anions": 2.0, "bonds_to_insulator_cations": 0.0, "bonds_along_the_face": 0.0, "share_with_under_four_bonds": 0.0}, "largest_force_left_ev_angstrom": 0.303, "quench_ps": 13.8, "structure_from_learned_potential": {"lattice_angstrom": [[10.88, 0.0, 0.0], [0.0, 10.88, 0.0], [0.0, 0.0, 33.57]], "sites_fractional": [["Si", 0.0339, 0.0102, 0.4112], ["Si", 0.2257, 0.2356, 0.4116], ["Si", 0.9861, 0.4813, 0.4096], ["Si", 0.2801, 0.7679, 0.4027], ["Si", 0.4623, 0.9965, 0.4062], ["Si", 0.762, 0.2848, 0.4071], ["Si", 0.5202, 0.5227, 0.4024], ["Si", 0.7347, 0.7203, 0.4071], ["Si", 0.125, 0.3755, 0.3674], ["Si", 0.3661, 0.1365, 0.3644], ["Si", 0.1274, 0.8734, 0.3655], ["Si", 0.3826, 0.6289, 0.3614], ["Si", 0.6291, 0.3817, 0.3617], ["Si", 0.8758, 0.1236, 0.3723], ["Si", 0.6266, 0.8827, 0.3716], ["Si", 0.8782, 0.6204, 0.3652], ["Si", 0.9981, 0.2476, 0.327], ["Si", 0.249, 0.0015, 0.3241], ["Si", 0.0004, 0.75, 0.3252], ["Si", 0.25, 0.4997, 0.3251], ["Si", 0.5006, 0.2525, 0.3243], ["Si", 0.7521, 0.0026, 0.3282], ["Si", 0.5082, 0.7594, 0.3247], ["Si", 0.7542, 0.5036, 0.3224], ["Si", 0.125, 0.125, 0.2836], ["Si", 0.375, 0.375, 0.2836], ["Si", 0.125, 0.625, 0.2836], ["Si", 0.375, 0.875, 0.2836], ["Si", 0.625, 0.125, 0.2836], ["Si", 0.875, 0.375, 0.2836], ["Si", 0.625, 0.625, 0.2836], ["Si", 0.875, 0.875, 0.2836], ["Si", 0.0, 0.0, 0.2431], ["Si", 0.25, 0.25, 0.2431], ["Si", 0.0, 0.5, 0.2431], ["Si", 0.25, 0.75, 0.2431], ["Si", 0.5, 0.0, 0.2431], ["Si", 0.75, 0.25, 0.2431], ["Si", 0.5, 0.5, 0.2431], ["Si", 0.75, 0.75, 0.2431], ["Si", 0.125, 0.375, 0.2026], ["Si", 0.375, 0.125, 0.2026], ["Si", 0.125, 0.875, 0.2026], ["Si", 0.375, 0.625, 0.2026], ["Si", 0.625, 0.375, 0.2026], ["Si", 0.875, 0.125, 0.2026], ["Si", 0.625, 0.875, 0.2026], ["Si", 0.875, 0.625, 0.2026], ["Si", 0.0, 0.25, 0.162], ["Si", 0.25, 0.0, 0.162], ["Si", 0.0, 0.75, 0.162], ["Si", 0.25, 0.5, 0.162], ["Si", 0.5, 0.25, 0.162], ["Si", 0.75, 0.0, 0.162], ["Si", 0.5, 0.75, 0.162], ["Si", 0.75, 0.5, 0.162], ["Si", 0.125, 0.125, 0.1215], ["Si", 0.375, 0.375, 0.1215], ["Si", 0.125, 0.625, 0.1215], ["Si", 0.375, 0.875, 0.1215], ["Si", 0.625, 0.125, 0.1215], ["Si", 0.875, 0.375, 0.1215], ["Si", 0.625, 0.625, 0.1215], ["Si", 0.875, 0.875, 0.1215], ["Si", 0.0028, 0.9925, 0.0796], ["Si", 0.2566, 0.248, 0.0827], ["Si", 0.9974, 0.4999, 0.083], ["Si", 0.2497, 0.7533, 0.0772], ["Si", 0.5036, 0.9954, 0.0813], ["Si", 0.7504, 0.2532, 0.0799], ["Si", 0.5007, 0.4947, 0.0782], ["Si", 0.7553, 0.7468, 0.0816], ["Si", 0.1294, 0.3778, 0.0469], ["Si", 0.3784, 0.1217, 0.042], ["Si", 0.1202, 0.8742, 0.0321], ["Si", 0.3775, 0.6233, 0.0371], ["Si", 0.6242, 0.366, 0.0345], ["Si", 0.8793, 0.1248, 0.0424], ["Si", 0.6327, 0.8701, 0.0415], ["Si", 0.8738, 0.6173, 0.0405], ["Si", 0.0299, 0.2358, 0.0071], ["Si", 0.2358, 0.0329, 0.9979], ["Si", 0.0095, 0.7106, 0.9947], ["Si", 0.2248, 0.5117, 0.0017], ["Si", 0.5155, 0.2133, 0.9951], ["Si", 0.7378, 0.0175, 0.0027], ["Si", 0.5281, 0.7315, 0.9996], ["Si", 0.7305, 0.519, 0.9973], ["O", 0.9489, 0.32, 0.9766], ["O", 0.452, 0.1616, 0.5178], ["Zr", 0.7812, 0.5639, 0.6882], ["N", 0.4439, 0.6933, 0.5856], ["O", 0.4436, 0.457, 0.6017], ["O", 0.457, 0.0758, 0.4485], ["Ga", 0.9814, 0.0096, 0.6303], ["Ga", 0.3811, 0.0209, 0.4987], ["Ga", 0.0716, 0.9905, 0.7881], ["O", 0.6331, 0.6305, 0.9847], ["N", 0.4112, 0.8589, 0.5095], ["O", 0.4679, 0.2799, 0.744], ["O", 0.7565, 0.2361, 0.5343], ["Ga", 0.4101, 0.2924, 0.6107], ["O", 0.5283, 0.3899, 0.8699], ["O", 0.7874, 0.4904, 0.9522], ["O", 0.1344, 0.7899, 0.5231], ["Ga", 0.9551, 0.8894, 0.8465], ["O", 0.6134, 0.0936, 0.9834], ["Ga", 0.8627, 0.0675, 0.7232], ["N", 0.1004, 0.9921, 0.8468], ["N", 0.3942, 0.5328, 0.696], ["Ga", 0.0243, 0.2526, 0.7803], ["O", 0.2617, 0.2867, 0.5804], ["N", 0.1495, 0.1599, 0.9829], ["Ga", 0.2893, 0.7483, 0.4982], ["N", 0.1939, 0.0138, 0.7517], ["O", 0.9111, 0.4577, 0.6714], ["Zr", 0.2234, 0.6439, 0.6831], ["O", 0.1321, 0.7784, 0.7155], ["Zr", 0.7698, 0.0642, 0.9096], ["O", 0.3781, 0.0781, 0.8155], ["O", 0.4838, 0.8075, 0.9606], ["O", 0.4021, 0.9246, 0.8762], ["O", 0.8519, 0.0693, 0.5992], ["O", 0.9576, 0.3503, 0.7438], ["Ga", 0.1239, 0.9482, 0.7055], ["N", 0.9343, 0.281, 0.8325], ["Ga", 0.6548, 0.8401, 0.7616], ["N", 0.4536, 0.2477, 0.9497], ["Zr", 0.4938, 0.6117, 0.6371], ["N", 0.3698, 0.2363, 0.6605], ["Ga", 0.4722, 0.8737, 0.7014], ["O", 0.137, 0.0603, 0.6061], ["Ga", 0.36, 0.5613, 0.5631], ["O", 0.6557, 0.4742, 0.7213], ["Zr", 0.4773, 0.2823, 0.4639], ["N", 0.9355, 0.0969, 0.7737], ["O", 0.653, 0.8952, 0.9036], ["Zr", 0.0832, 0.1933, 0.8643], ["Ga", 0.0762, 0.9468, 0.5038], ["O", 0.5649, 0.9868, 0.6659], ["O", 0.3971, 0.9561, 0.5963], ["N", 0.4412, 0.461, 0.4404], ["O", 0.0226, 0.9346, 0.4529], ["O", 0.9901, 0.8348, 0.794], ["Ga", 0.725, 0.3601, 0.4925], ["O", 0.9516, 0.847, 0.6065], ["O", 0.9355, 0.011, 0.5294], ["Ga", 0.5968, 0.5014, 0.837], ["Ga", 0.6036, 0.0799, 0.7114], ["O", 0.9322, 0.7135, 0.9526], ["Ga", 0.3677, 0.3567, 0.7005], ["O", 0.2495, 0.9906, 0.6697], ["O", 0.6239, 0.6233, 0.4178], ["N", 0.2717, 0.2984, 0.456], ["Ga", 0.5549, 0.0181, 0.6114], ["O", 0.4629, 0.0176, 0.7361], ["O", 0.3826, 0.7719, 0.6664], ["Zr", 0.5514, 0.0394, 0.8312], ["Ga", 0.5873, 0.2205, 0.5453], ["O", 0.8248, 0.0153, 0.8518], ["Ga", 0.6835, 0.7976, 0.8587], ["Ga", 0.2908, 0.8781, 0.6294], ["Zr", 0.0578, 0.6994, 0.58], ["O", 0.3685, 0.8827, 0.4159], ["O", 0.6583, 0.1715, 0.8041], ["N", 0.64, 0.9184, 0.5736], ["Ga", 0.2195, 0.1544, 0.6495], ["O", 0.0985, 0.3256, 0.9068], ["O", 0.8594, 0.7753, 0.8711], ["Zr", 0.6357, 0.3349, 0.7611], ["O", 0.9005, 0.7391, 0.5377], ["Ga", 0.8902, 0.4481, 0.8264], ["Zr", 0.256, 0.2592, 0.9403], ["Zr", 0.3078, 0.151, 0.7611], ["Zr", 0.0666, 0.3888, 0.6982], ["Ga", 0.5621, 0.2798, 0.9071], ["O", 0.3184, 0.5764, 0.5089], ["N", 0.5583, 0.747, 0.7289], ["O", 0.9402, 0.1495, 0.9058], ["O", 0.1303, 0.1226, 0.4206], ["Zr", 0.9047, 0.3351, 0.9211], ["O", 0.2214, 0.2922, 0.7264], ["O", 0.2582, 0.1554, 0.8882], ["N", 0.0497, 0.5398, 0.4526], ["O", 0.1236, 0.5513, 0.727], ["O", 0.5765, 0.1067, 0.8885], ["N", 0.6705, 0.2711, 0.4481], ["Zr", 0.9098, 0.6336, 0.4852], ["O", 0.8107, 0.7371, 0.449], ["O", 0.7244, 0.9657, 0.7326], ["Ga", 0.2725, 0.0122, 0.8562], ["O", 0.8605, 0.6787, 0.7266], ["O", 0.1732, 0.2202, 0.8057], ["Zr", 0.011, 0.6763, 0.7579], ["O", 0.3202, 0.003, 0.9583], ["O", 0.0912, 0.2741, 0.6482], ["O", 0.1752, 0.7521, 0.6273], ["N", 0.9788, 0.02, 0.6853], ["O", 0.1624, 0.5, 0.6522], ["O", 0.7297, 0.4289, 0.8089], ["O", 0.8101, 0.4977, 0.5001], ["O", 0.1242, 0.6155, 0.9873], ["O", 0.6627, 0.6306, 0.8704], ["Zr", 0.8255, 0.8946, 0.5647], ["O", 0.5487, 0.1901, 0.5973], ["Zr", 0.8223, 0.6342, 0.9116], ["Ga", 0.4881, 0.8377, 0.5589], ["O", 0.973, 0.5463, 0.5928], ["O", 0.8102, 0.9845, 0.9617], ["Ga", 0.8264, 0.1476, 0.8147], ["O", 0.7325, 0.2523, 0.9183], ["N", 0.626, 0.8746, 0.8141], ["O", 0.1928, 0.5508, 0.5737], ["O", 0.562, 0.3637, 0.515], ["O", 0.7173, 0.2015, 0.721], ["O", 0.5174, 0.5032, 0.7868], ["Ga", 0.8937, 0.1647, 0.5553], ["Ga", 0.1723, 0.1566, 0.5601], ["O", 0.6699, 0.6205, 0.6447], ["O", 0.8766, 0.3786, 0.4195], ["O", 0.0301, 0.2608, 0.56], ["Ga", 0.5078, 0.5846, 0.7376], ["O", 0.2057, 0.0564, 0.5165], ["O", 0.9767, 0.5667, 0.8024], ["Zr", 0.4772, 0.9593, 0.9282], ["Zr", 0.0971, 0.4116, 0.601], ["Zr", 0.2575, 0.4888, 0.4578], ["O", 0.8949, 0.4949, 0.8831], ["O", 0.2628, 0.4277, 0.9642], ["O", 0.2557, 0.6981, 0.4454]]}, "structure_after_r2scan": {"lattice_angstrom": [[10.88, 0.0, 0.0], [0.0, 10.88, 0.0], [0.0, 0.0, 33.57]], "sites_fractional": [["Si", 0.0307, 0.0095, 0.4094], ["Si", 0.2234, 0.2333, 0.4104], ["Si", 0.9809, 0.4795, 0.4088], ["Si", 0.2764, 0.7663, 0.4013], ["Si", 0.4594, 0.9931, 0.4053], ["Si", 0.7588, 0.2826, 0.4059], ["Si", 0.5165, 0.5212, 0.4015], ["Si", 0.7297, 0.7178, 0.4063], ["Si", 0.1238, 0.3765, 0.3673], ["Si", 0.3656, 0.1353, 0.364], ["Si", 0.1244, 0.8721, 0.3648], ["Si", 0.3805, 0.6282, 0.3607], ["Si", 0.6268, 0.3811, 0.3614], ["Si", 0.8726, 0.1219, 0.3724], ["Si", 0.6251, 0.8816, 0.3718], ["Si", 0.8745, 0.6199, 0.3652], ["Si", 0.9968, 0.2462, 0.3269], ["Si", 0.2479, 0.0001, 0.3237], ["Si", 0.9982, 0.7479, 0.3247], ["Si", 0.2489, 0.4989, 0.3245], ["Si", 0.4999, 0.2514, 0.3238], ["Si", 0.751, 0.001, 0.3276], ["Si", 0.5072, 0.7589, 0.3244], ["Si", 0.7525, 0.5022, 0.3221], ["Si", 0.125, 0.125, 0.2836], ["Si", 0.375, 0.375, 0.2836], ["Si", 0.125, 0.625, 0.2836], ["Si", 0.375, 0.875, 0.2836], ["Si", 0.625, 0.125, 0.2836], ["Si", 0.875, 0.375, 0.2836], ["Si", 0.625, 0.625, 0.2836], ["Si", 0.875, 0.875, 0.2836], ["Si", 0.0, 0.0, 0.2431], ["Si", 0.25, 0.25, 0.2431], ["Si", 0.0, 0.5, 0.2431], ["Si", 0.25, 0.75, 0.2431], ["Si", 0.5, 0.0, 0.2431], ["Si", 0.75, 0.25, 0.2431], ["Si", 0.5, 0.5, 0.2431], ["Si", 0.75, 0.75, 0.2431], ["Si", 0.125, 0.375, 0.2026], ["Si", 0.375, 0.125, 0.2026], ["Si", 0.125, 0.875, 0.2026], ["Si", 0.375, 0.625, 0.2026], ["Si", 0.625, 0.375, 0.2026], ["Si", 0.875, 0.125, 0.2026], ["Si", 0.625, 0.875, 0.2026], ["Si", 0.875, 0.625, 0.2026], ["Si", 0.0, 0.25, 0.162], ["Si", 0.25, 0.0, 0.162], ["Si", 0.0, 0.75, 0.162], ["Si", 0.25, 0.5, 0.162], ["Si", 0.5, 0.25, 0.162], ["Si", 0.75, 0.0, 0.162], ["Si", 0.5, 0.75, 0.162], ["Si", 0.75, 0.5, 0.162], ["Si", 0.125, 0.125, 0.1215], ["Si", 0.375, 0.375, 0.1215], ["Si", 0.125, 0.625, 0.1215], ["Si", 0.375, 0.875, 0.1215], ["Si", 0.625, 0.125, 0.1215], ["Si", 0.875, 0.375, 0.1215], ["Si", 0.625, 0.625, 0.1215], ["Si", 0.875, 0.875, 0.1215], ["Si", 0.0003, 0.9928, 0.0793], ["Si", 0.2558, 0.2483, 0.0828], ["Si", 0.9976, 0.4997, 0.0829], ["Si", 0.249, 0.753, 0.0766], ["Si", 0.5024, 0.9963, 0.0813], ["Si", 0.7494, 0.2529, 0.0794], ["Si", 0.4984, 0.4973, 0.0777], ["Si", 0.7554, 0.7466, 0.0817], ["Si", 0.1301, 0.3784, 0.0466], ["Si", 0.3731, 0.1185, 0.0417], ["Si", 0.1149, 0.8717, 0.0317], ["Si", 0.377, 0.6259, 0.035], ["Si", 0.6196, 0.3659, 0.034], ["Si", 0.8761, 0.1232, 0.0409], ["Si", 0.6322, 0.8708, 0.0419], ["Si", 0.872, 0.6159, 0.0403], ["Si", 0.0285, 0.237, 0.0076], ["Si", 0.2287, 0.0308, 0.9978], ["Si", 0.0059, 0.7071, 0.9941], ["Si", 0.223, 0.5115, 0.0005], ["Si", 0.5084, 0.2111, 0.9955], ["Si", 0.732, 0.0151, 0.0011], ["Si", 0.5317, 0.737, 0.9983], ["Si", 0.7271, 0.52, 0.9977], ["O", 0.9488, 0.3228, 0.977], ["O", 0.4441, 0.158, 0.5175], ["Zr", 0.7431, 0.6072, 0.7002], ["N", 0.4391, 0.6909, 0.5856], ["O", 0.4321, 0.4549, 0.6019], ["O", 0.4524, 0.0721, 0.4479], ["Ga", 0.9669, 0.0098, 0.6283], ["Ga", 0.3742, 0.0189, 0.4974], ["Ga", 0.0644, 0.9782, 0.7872], ["O", 0.6357, 0.6349, 0.9821], ["N", 0.3995, 0.8562, 0.509], ["O", 0.4525, 0.2767, 0.7442], ["O", 0.7455, 0.2339, 0.5329], ["Ga", 0.3959, 0.29, 0.6102], ["O", 0.5145, 0.3957, 0.8728], ["O", 0.7843, 0.4859, 0.9526], ["O", 0.1237, 0.7863, 0.5222], ["Ga", 0.9555, 0.8802, 0.8473], ["O", 0.6069, 0.093, 0.9828], ["Ga", 0.8535, 0.0655, 0.722], ["N", 0.095, 0.9888, 0.8455], ["N", 0.3849, 0.5305, 0.6951], ["Ga", 0.0139, 0.2398, 0.7784], ["O", 0.2501, 0.2879, 0.579], ["N", 0.1454, 0.1598, 0.9821], ["Ga", 0.2794, 0.7437, 0.4966], ["N", 0.1823, 0.0104, 0.7497], ["O", 0.9158, 0.5506, 0.7034], ["Zr", 0.2117, 0.6479, 0.6835], ["O", 0.1027, 0.7767, 0.712], ["Zr", 0.7614, 0.0649, 0.9072], ["O", 0.3746, 0.0699, 0.8139], ["O", 0.4971, 0.8206, 0.9594], ["O", 0.3979, 0.931, 0.8762], ["O", 0.8382, 0.0686, 0.5972], ["O", 0.9431, 0.3251, 0.7388], ["Ga", 0.1093, 0.9469, 0.7038], ["N", 0.9246, 0.2723, 0.8289], ["Ga", 0.6749, 0.8252, 0.7584], ["N", 0.4445, 0.2348, 0.9491], ["Zr", 0.4853, 0.6076, 0.6371], ["N", 0.346, 0.2394, 0.6598], ["Ga", 0.4749, 0.8666, 0.7003], ["O", 0.1182, 0.0719, 0.605], ["Ga", 0.3517, 0.5613, 0.5625], ["O", 0.6448, 0.4735, 0.7246], ["Zr", 0.4707, 0.2802, 0.4628], ["N", 0.9261, 0.0831, 0.7726], ["O", 0.6356, 0.9094, 0.8917], ["Zr", 0.072, 0.1904, 0.8639], ["Ga", 0.0673, 0.9449, 0.5027], ["O", 0.5576, 0.9855, 0.6643], ["O", 0.388, 0.9547, 0.5959], ["N", 0.4328, 0.4576, 0.4384], ["O", 0.017, 0.9345, 0.4515], ["O", 0.9947, 0.8195, 0.7952], ["Ga", 0.7154, 0.3591, 0.491], ["O", 0.943, 0.8489, 0.6048], ["O", 0.9265, 0.0098, 0.5281], ["Ga", 0.5826, 0.5007, 0.8381], ["Ga", 0.5912, 0.0764, 0.7113], ["O", 0.9278, 0.7108, 0.9517], ["Ga", 0.3526, 0.3559, 0.7009], ["O", 0.2309, 0.9931, 0.6674], ["O", 0.6203, 0.6202, 0.4178], ["N", 0.267, 0.2942, 0.4554], ["Ga", 0.5462, 0.0182, 0.61], ["O", 0.4498, 0.0095, 0.7333], ["O", 0.3722, 0.7725, 0.6669], ["Zr", 0.5452, 0.0169, 0.8348], ["Ga", 0.5772, 0.2206, 0.5446], ["O", 0.827, 0.0085, 0.8512], ["Ga", 0.684, 0.7902, 0.8548], ["Ga", 0.2823, 0.8796, 0.6296], ["Zr", 0.048, 0.6996, 0.5794], ["O", 0.3653, 0.8798, 0.4156], ["O", 0.6466, 0.1587, 0.8049], ["N", 0.6294, 0.92, 0.5714], ["Ga", 0.1945, 0.1595, 0.6499], ["O", 0.0895, 0.3248, 0.905], ["O", 0.8549, 0.7693, 0.8713], ["Zr", 0.6216, 0.3256, 0.7628], ["O", 0.892, 0.7367, 0.5377], ["Ga", 0.8748, 0.4381, 0.8267], ["Zr", 0.248, 0.2592, 0.9398], ["Zr", 0.2982, 0.1446, 0.762], ["Zr", 0.059, 0.4021, 0.7023], ["Ga", 0.5552, 0.2807, 0.9079], ["O", 0.3103, 0.5729, 0.5085], ["N", 0.5659, 0.7346, 0.7242], ["O", 0.9323, 0.1505, 0.9051], ["O", 0.1282, 0.1201, 0.4193], ["Zr", 0.8989, 0.3353, 0.9225], ["O", 0.2059, 0.2967, 0.7266], ["O", 0.2488, 0.1554, 0.8865], ["N", 0.0434, 0.5359, 0.4524], ["O", 0.1371, 0.5542, 0.7314], ["O", 0.5697, 0.1139, 0.8889], ["N", 0.6629, 0.2705, 0.4462], ["Zr", 0.9045, 0.6308, 0.484], ["O", 0.8059, 0.7357, 0.4483], ["O", 0.7148, 0.965, 0.7286], ["Ga", 0.2662, 0.0127, 0.8553], ["O", 0.8106, 0.7261, 0.7432], ["O", 0.1637, 0.2126, 0.8043], ["Zr", 0.9879, 0.6654, 0.7543], ["O", 0.3077, 0.9963, 0.9572], ["O", 0.0713, 0.2894, 0.65], ["O", 0.1677, 0.7551, 0.6255], ["N", 0.9683, 0.0256, 0.683], ["O", 0.1379, 0.5119, 0.6532], ["O", 0.7121, 0.42, 0.8104], ["O", 0.8016, 0.4965, 0.4983], ["O", 0.1203, 0.6124, 0.9853], ["O", 0.6574, 0.6274, 0.8701], ["Zr", 0.8145, 0.8924, 0.5625], ["O", 0.5352, 0.1904, 0.5967], ["Zr", 0.8137, 0.6293, 0.9124], ["Ga", 0.4767, 0.8369, 0.5585], ["O", 0.9635, 0.5431, 0.5925], ["O", 0.7921, 0.9769, 0.958], ["Ga", 0.8155, 0.1356, 0.8132], ["O", 0.7271, 0.2538, 0.9177], ["N", 0.625, 0.8644, 0.8096], ["O", 0.1845, 0.5524, 0.5739], ["O", 0.5523, 0.3633, 0.514], ["O", 0.6993, 0.2023, 0.7219], ["O", 0.5006, 0.5063, 0.7886], ["Ga", 0.8832, 0.1639, 0.5537], ["Ga", 0.1605, 0.1592, 0.5579], ["O", 0.6603, 0.618, 0.6472], ["O", 0.8739, 0.3748, 0.4192], ["O", 0.0182, 0.2637, 0.5585], ["Ga", 0.4911, 0.5808, 0.7388], ["O", 0.1962, 0.0545, 0.516], ["O", 0.9526, 0.5515, 0.797], ["Zr", 0.4686, 0.9745, 0.9296], ["Zr", 0.0881, 0.4122, 0.5999], ["Zr", 0.2491, 0.4827, 0.4569], ["O", 0.8845, 0.4897, 0.8821], ["O", 0.2604, 0.4274, 0.9624], ["O", 0.2479, 0.6956, 0.4439]]}, "definitions": "The barrier for holes is the channel's valence edge less the insulator's, and that for electrons is the insulator's conduction edge less the channel's. By our own rule, the glass's valence edge passes over one filled level for every 20 anions, which in oxides usually puts it 0.2 to 0.7 eV under the highest, and with nitrogen can put it further. Its conduction edge passes over up to as many empty levels that are spread over fewer than ten atoms.", "run_times": ["r²SCAN and HSE06 on the channel's crystal in our DFT code (8 atoms): 26 s on 16 vCPUs (Intel Xeon).", "melt, quench and vibrations of the glass with PET-MAD, 6 runs (115 atoms): 1,080 to 1,860 s each on 4 vCPUs (Intel Xeon).", "r²SCAN relaxation of the glass in our DFT code, 6 runs (115 atoms): 143 to 589 s each on 16 vCPUs (AMD EPYC, Intel Xeon).", "levels of the glass in our DFT code, once with HSE06 and twice with dielectric-dependent PBE0, 6 runs (115 atoms): 314 to 599 s each on 16 vCPUs (AMD EPYC, Intel Xeon).", "melt and quench of the insulator on the channel with PET-MAD, 10 runs (230 atoms): 1,176 to 1,352 s each on 16 vCPUs (AMD EPYC, Intel Xeon).", "r²SCAN relaxation of the stack in our DFT code, 10 runs (230 atoms): 109 to 415 s each on 16 vCPUs (AMD EPYC, Intel Xeon)."]}